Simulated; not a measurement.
{"formula": "Ca2Ni3CuGe4", "space_group": "P-4m2", "property": "optical response and colour of a metal", "method": {"name": "r²SCAN", "program": "dft", "known_error": "In our tests on 21 metals, its reflectance near 633 nm missed the measured one by 4 percentage points in the median, but by 19 to 28 in copper, TiN and AuAl₂, and in an earlier test by 38 in VN."}, "notes": ["The spectrum is that of independent particles, without local fields or spin–orbit coupling. The free electrons' damping isn't calculated, but taken as 0.1 eV. The transitions between bands are smeared by 0.1 eV, and their lifetimes, which would smooth peaks and dips, are left out.", "A reflectance is a flat surface's at normal incidence, and the colour is that of its mirror reflection in daylight. They and ε are means over polarisations. The film is free-standing and has that mean ε, and the sunlight is AM1.5G. The sphere is far smaller than the wavelength, and a value for a range is a mean over photon energy.", "The lowest plasmon is taken as the first energy at which ε₁ rises through zero with an ε₂ under 2, or under 5 if that zero is sharp. The strongest peak of energy loss can lie far higher. Over 8 eV ε₁ often grazes zero, so the plasmon can be many eV wide, and another zero could have counted. Its energy hasn't been tested against measurement."], "values": {"unscreened_plasma_energy_of_free_electrons_eV": 5.1, "least_unscreened_plasma_energy_over_polarisations_eV": 4.09, "polarisation_of_plasmon_and_onset": "across c", "lowest_plasmon_eV": 15.76, "interband_onset_eV": null, "reflectance_percent": {"450 nm": 41, "550 nm": 54, "633 nm": 62, "650 nm": 63}, "permittivity_at_633_nm": {"ε1": -7.8, "ε2": 11}, "interband_ε2": {"0.5 eV": 86, "0.75 eV": 45, "1 eV": 30, "1.25 eV": 21, "1.5 eV": 17, "2 eV": 10, "3 eV": 6.5, "5 eV": 7.9}, "plasmonic_quality_−ε1/ε2_at_633_nm": 0.74, "colour_CIELAB": {"L*": 79, "a*": 2, "b*": 15, "C*": 15}, "sunlight_absorbed_by_an_opaque_piece_percent": 35, "daylight_through_a_10_nm_film_percent": 43, "width_of_hyperbolic_range_eV": 0.0, "absorption_of_a_small_sphere_in_water_um2_per_um3": {"400 to 700 nm": 30, "700 to 1350 nm": 4.9}, "mean_interband_ε2_from_800_to_2500_nm": 35}, "structure": {"cell": {"a": 4.107, "c": 9.694}, "sites": [["Ca", "2g", 0, 0.5, 0.2497], ["Ni", "1a", 0, 0, 0], ["Ni", "2g", 0, 0.5, 0.6246], ["Cu", "1b", 0.5, 0.5, 0], ["Ge", "1c", 0.5, 0.5, 0.5], ["Ge", "1d", 0, 0, 0.5], ["Ge", "2g", 0, 0.5, 0.8693]], "relaxed_in": "r²SCAN", "starting_structure": "a calculated one from the Alexandria database"}, "ground_state": {"method": "r²SCAN", "program": "dft", "energy_above_hull_meV_per_atom": 29, "magnetic_order": "none"}, "notes_on_the_results": {"notes": ["The free electrons' plasma energy is 5.10 eV (5.5 across c and 4.1 along c). The plasmon is given for light polarised across c, where the crystal conducts best. That polarisation's ε₁ first rises through zero at 2.79 eV, but with an ε₂ of 7.3 that is too damped to count as a plasmon. The lowest zero that is sharp, or has little loss, is the plasmon at 15.76 eV.", "Up to 8 eV, the mean ε₂ of the transitions between bands has a local peak of 10 at 4.4 eV. For light polarised across c, the ε₂ of the transitions between bands is already over 1 at 0.3 eV, the lowest energy that is looked at, so no onset is given. A clear window, in which it stays under 1 just above the plasmon, is looked for only where the plasmon lies under 5 eV.", "At 633 nm, depending on the polarisation, it reflects 61% across c and 66% along c, a contrast of 5 points.", "Between 0.5 and 5 eV, a small sphere of it in water absorbs with its most prominent peak at 2.88 eV, where its cross-section for each volume is 40 μm² per μm³ and ε is −2.0 + 5.4i for the polarisation that absorbs most. By 5 eV that cross-section has risen further, to 63. The sphere's plasmon needs ε₁ near −3.5 and a small ε₂.", "From 5.94 eV to 6.62 eV, ε₁ is negative for one polarisation and positive for another, and that is the widest of several such stretches. But to count as hyperbolic it has to be larger in size than ε₂ in both, and no such range is 0.05 eV wide. Within that stretch it comes nearest at 6.44 eV, where ε is −1.3 + 6.5i across c and 0.60 + 5.8i along c."]}, "run_times": {"this_property": ["r²SCAN single point with independent-particle optics (10 atoms, 384 k-points, 192-point k-mesh for the optics, 153 bands, k·p interpolation between the k-points): 1.8 min on 4 vCPUs (AMD EPYC)."]}}